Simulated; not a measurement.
{"formula": "K2Cd(SeO4)2·2H2O", "space_group": "P-1", "property": "electric field gradients and quadrupole couplings", "method": {"name": "r²SCAN", "program": "dft", "known_error": "In our tests on 74 crystals, 83 quadrupole couplings of various elements lay typically 10% from the measured ones, and within 25% four times in five, though small ones can be far off."}, "notes": ["The gradients are for atoms at rest. Vzz is the tensor's principal value of largest size. A coupling is the size of eQVzz/h, for the isotope's tabulated quadrupole moment Q (Stone, IAEA, INDC(NDS)-0833, 2021). A site's number counts its element's sites in the structure's order.", "Our tests had no ²H. Where water or a CH₃, NH₃ or NH₄ group turns, a measured coupling is an average, and can be far smaller.", "The remaining notes are on the crystal's structure and ground state.", "The gap in r²SCAN is typically 20 to 30% too narrow, by our tests."], "caution": "Some of these results are doubtful; see the notes after them.", "structure": {"cell": {"a": 6.593, "b": 7.529, "c": 11.42, "alpha": 72.03, "beta": 74.6, "gamma": 69.99}, "sites": [["K", "2i", 0.1993, 0.2502, 0.0977], ["K", "2i", 0.2677, 0.7337, 0.4228], ["Cd", "2i", 0.2489, 0.0297, 0.7515], ["H", "2i", 0.1758, 0.4271, 0.7099], ["H", "2i", 0.3053, 0.6297, 0.8413], ["H", "2i", 0.3456, 0.6887, 0.6972], ["H", "2i", 0.3641, 0.3357, 0.7918], ["Se", "2i", 0.2614, 0.769, 0.0749], ["Se", "2i", 0.2621, 0.235, 0.4162], ["O", "2i", 0.043, 0.4009, 0.3721], ["O", "2i", 0.1244, 0.8757, 0.1916], ["O", "2i", 0.1221, 0.6501, 0.0463], ["O", "2i", 0.1867, 0.0918, 0.5523], ["O", "2i", 0.2357, 0.7191, 0.7716], ["O", "2i", 0.3082, 0.32, 0.7248], ["O", "2i", 0.316, 0.9432, 0.9512], ["O", "2i", 0.3758, 0.0962, 0.3142], ["O", "2i", 0.4402, 0.3365, 0.426], ["O", "2i", 0.4984, 0.6251, 0.1129]], "relaxed_in": "r²SCAN", "starting_structure": "a measured one from the Crystallography Open Database"}, "values": {"sites": {"K1": {"Vzz_1e21_V_per_m2": -0.67, "asymmetry": 0.78, "Vzz_axis": "at 60° to its shortest bond (to O)", "isotope": "39K", "quadrupole_coupling_size_MHz": 0.98, "highest_NQR_line_MHz": 0.538}, "K2": {"Vzz_1e21_V_per_m2": -1.2, "asymmetry": 0.78, "Vzz_axis": "at 38° to its shortest bond (to O)", "isotope": "39K", "quadrupole_coupling_size_MHz": 1.74, "highest_NQR_line_MHz": 0.957}, "Cd": {"Vzz_1e21_V_per_m2": -2.42, "asymmetry": 0.69}, "H1": {"Vzz_1e21_V_per_m2": 3.63, "asymmetry": 0.11, "isotope": "2H", "quadrupole_coupling_size_MHz": 0.251, "highest_NQR_line_MHz": 0.195}, "H2": {"Vzz_1e21_V_per_m2": 3.76, "asymmetry": 0.06, "isotope": "2H", "quadrupole_coupling_size_MHz": 0.26, "highest_NQR_line_MHz": 0.199}, "H3": {"Vzz_1e21_V_per_m2": 3.06, "asymmetry": 0.1, "isotope": "2H", "quadrupole_coupling_size_MHz": 0.211, "highest_NQR_line_MHz": 0.164}, "H4": {"Vzz_1e21_V_per_m2": 3.21, "asymmetry": 0.14, "isotope": "2H", "quadrupole_coupling_size_MHz": 0.222, "highest_NQR_line_MHz": 0.174}, "Se1": {"Vzz_1e21_V_per_m2": -2.64, "asymmetry": 0.29}, "Se2": {"Vzz_1e21_V_per_m2": -2.56, "asymmetry": 0.48}, "O1": {"Vzz_1e21_V_per_m2": 17.7, "asymmetry": 0.02, "isotope": "17O", "quadrupole_coupling_size_MHz": 11.0, "highest_NQR_line_MHz": 3.29}, "O2": {"Vzz_1e21_V_per_m2": 16.9, "asymmetry": 0.18, "isotope": "17O", "quadrupole_coupling_size_MHz": 10.4, "highest_NQR_line_MHz": 3.11}, "O3": {"Vzz_1e21_V_per_m2": 17.7, "asymmetry": 0.01, "isotope": "17O", "quadrupole_coupling_size_MHz": 11.0, "highest_NQR_line_MHz": 3.3}, "O4": {"Vzz_1e21_V_per_m2": 17.3, "asymmetry": 0.17, "isotope": "17O", "quadrupole_coupling_size_MHz": 10.7, "highest_NQR_line_MHz": 3.19}, "O5": {"Vzz_1e21_V_per_m2": -11.7, "asymmetry": 0.91, "isotope": "17O", "quadrupole_coupling_size_MHz": 7.25, "highest_NQR_line_MHz": 1.95}, "O6": {"Vzz_1e21_V_per_m2": -13.0, "asymmetry": 0.78, "isotope": "17O", "quadrupole_coupling_size_MHz": 8.07, "highest_NQR_line_MHz": 2.21}, "O7": {"Vzz_1e21_V_per_m2": 17.1, "asymmetry": 0.12, "isotope": "17O", "quadrupole_coupling_size_MHz": 10.6, "highest_NQR_line_MHz": 3.17}, "O8": {"Vzz_1e21_V_per_m2": 17.0, "asymmetry": 0.14, "isotope": "17O", "quadrupole_coupling_size_MHz": 10.5, "highest_NQR_line_MHz": 3.15}, "O9": {"Vzz_1e21_V_per_m2": 17.3, "asymmetry": 0.1, "isotope": "17O", "quadrupole_coupling_size_MHz": 10.7, "highest_NQR_line_MHz": 3.21}, "O10": {"Vzz_1e21_V_per_m2": 17.4, "asymmetry": 0.09, "isotope": "17O", "quadrupole_coupling_size_MHz": 10.7, "highest_NQR_line_MHz": 3.22}}}, "ground_state": {"method": "r²SCAN", "program": "dft", "energy_above_hull_meV_per_atom": 0, "magnetic_order": "none"}, "notes_on_the_results": {"notes": ["Where the asymmetry is near 1, Vzz's sign and axis say little."]}, "run_times": {"this_property": ["r²SCAN single point with electric field gradients (38 atoms, 90 k-points): 24 s on 16 vCPUs (AMD EPYC)."]}}